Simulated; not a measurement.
{"formula": "NiSO4·H2O", "space_group": "C2/c", "property": "relaxed structure and ground state", "method": {"name": "rev-vdW-DF2", "program": "VASP 6.6.1", "in_general": "The crystal is relaxed with density functional theory in VASP, a plane-wave PAW code, using rev-vdW-DF2, a nonlocal van der Waals functional, with spin. DFT starts from a learned potential's guess (PET-MAD or PET-OMat) where that lies near the starting structure, and from the starting structure too where the guess goes far. A few collinear magnetic orders are tried wherever a moment survives, and the relaxation keeps the starting symmetry unless such an order lowers it. All this is at 0 K, for perfectly ordered crystals, without zero-point energy, spin–orbit coupling or a Hubbard U. VASP gives the energies, forces and stresses, and our own optimiser moves the atoms and the cell, with the stress corrected for the finite cutoff.", "caveats": ["This functional's exchange is a GGA's, which makes a magnetic insulator's gap far too narrow, or closes it. In our test rev-vdW-DF2 gave NiCl₂ 1.0 eV, where HSE06 gave 4.2."]}, "notes": ["This functional's exchange is a GGA's, which makes a magnetic insulator's gap far too narrow, or closes it. In our test rev-vdW-DF2 gave NiCl₂ 1.0 eV, where HSE06 gave 4.2."], "structure": {"cell": {"a": 6.764, "b": 7.673, "c": 7.402, "beta": 117.13}, "sites": [["Ni", "4c", 0.25, 0.25, 0], ["H", "8f", 0.089, 0.0454, 0.7033], ["S", "4e", 0, 0.41, 0.25], ["O", "4e", 0, 0.8779, 0.25], ["O", "8f", 0.0111, 0.3005, 0.0898], ["O", "8f", 0.2038, 0.4757, 0.8402]], "relaxed_in": "rev-vdW-DF2", "starting_structure": "a measured one from the Crystallography Open Database", "before_relaxation": {"space_group": "C2/c", "cell": {"a": 6.804, "b": 7.618, "c": 7.399, "beta": 117.01}, "sites": [["Ni", "4c", 0.25, 0.25, 0], ["H", "8f", 0.065, 0.055, 0.706], ["S", "4e", 0, 0.4076, 0.25], ["O", "4e", 0, 0.8806, 0.25], ["O", "8f", 0.0178, 0.2977, 0.0953], ["O", "8f", 0.1995, 0.4789, 0.8445]]}}, "values": {"volume_Å3_per_atom": 9.5, "density_g_per_cm3": 3.36, "formation_energy_eV_per_atom": -1.173, "band_gap_eV": 1.49, "least_direct_gap_eV": 1.51, "magnetic_order": "antiferromagnetic", "net_spin_moment_μB_per_formula_unit": 0.0, "largest_atomic_spin_moment_μB": 1.58}, "measured": ["Measured at 113 K: a = 6.804 Å, b = 7.618 Å, c = 7.399 Å and β = 117.01° (Talla et al., American Mineralogist 105, 1472, 2020; COD 9017870). The relaxed volume is 0.1% larger. In the measured cell, the relaxed fractional coordinates put every atom but H within 0.06 Å of its measured place, and every H within 0.19 Å. A measured place of H is often rough, above all where it was found with X-rays, which hardly see H and put it too near the atom that it is bonded to."], "notes_on_the_results": {"notes": ["Relaxed NiSO₄·H₂O: space group C2/c, 18 atoms in the primitive cell, 9.50 Å³ per atom, 3.36 g/cm³", "Neighbours: Ni has 6 O (2 at 2.04, 2 at 2.05 and 2 at 2.10 Å) [NiO₆ octahedron, angles 85 to 95°]. H has 1 O at 1.01 Å, and faces 1 O at 1.66 Å (O–H···O 160°). S has 4 O (2 at 1.48 and 2 at 1.51 Å). O1 has 2 H at 1.01 Å (109° apart) and 2 Ni at 2.10 Å (Ni–O–Ni 124°). O2 has 1 S at 1.48 Å and 1 Ni at 2.05 Å (S–O–Ni 135°). O3 has 1 S at 1.51 Å and 1 Ni at 2.04 Å (S–O–Ni 128°). The shortest Ni–Ni distance is 3.70 Å.", "DFT ends in this structure both from the starting structure and from a learned potential's guess.", "Formation energy: −1.173 eV per atom, from ferromagnetic fcc Ni (space group Fm-3m), H₂ molecules, orthorhombic S₈ (space group Fddd) and O₂ molecules.", "Magnetism: antiferromagnetic, with no net moment. Spins are opposed in all of the Ni–Ni pairs at 3.70 Å and in none at 5.11 Å. The spins form alternating (001) layers, 3.3 Å apart. The moments within atomic spheres, whose radii are about 0.4 of each atom's shortest bond and so grow with it, are Ni ±1.58, O3 ±0.04 μB.", "No state is clearly lower than this one, of those found from ten collinear starts. On the structure relaxed from parallel spins, rougher runs with fewer k-points give the states these energies in meV per Ni, by the share of Ni–Ni pairs that are opposed: all at 3.70 Å and half at 5.12 Å, −7.8; this order (all at 3.70 Å and none at 5.12 Å), −6.2; all at 3.70 Å and all at 5.12 Å, −6.1; half at 3.70 Å and half at 5.12 Å, −3.7; parallel, 0. With each relaxed and with the full k-points, this state lies 6.7 meV per Ni below parallel spins. The list leaves out further states, from −2.3 up.", "Band gap (rev-vdW-DF2): 1.49 eV, indirect, from the zone-boundary point k = (0.5, 0.5, −0.5) to the zone-boundary point k = (1, 0, −0.5). The least direct gap is 1.51 eV, at the zone-boundary point k = (0.5, 0.5, −0.5). Here k is in the reciprocal axes of the conventional cell."]}, "run_times": {"this_calculation": ["VASP, rev-vdW-DF2 single point, 19 runs: from 22 s (18 atoms, 32 k-points, light settings) to 8.1 min (36 atoms, 64 k-points, spin-polarised) on 32 vCPUs, summing to 36 min.", "The learned potential PET-OMat, finite-difference Hessian to precondition DFT's relaxation, 4 runs: from 9 s to 13 s (both of those: 18 atoms) on 4 vCPUs (AMD EPYC), summing to 47 s.", "VASP, rev-vdW-DF2 relaxation, 4 runs (spin-polarised): from 4.3 min (18 atoms, 32 k-points, 4 steps) to 21 min (36 atoms, 64 k-points, 3 steps) on 32 vCPUs, summing to 35 min.", "VASP, rev-vdW-DF2 single point with band energies (18 atoms, 128 k-points, bands at 201 k-points, spin-polarised): 7.2 min on 32 vCPUs (Intel Xeon).", "Together these used 42 vCPU-hours."]}}